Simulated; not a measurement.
{"material": "amorphous Ta₀.₇Ga₀.₃O₂.₂ on GaN", "family": "amorphous insulators on GaN and silicon carbide", "design": {"channel": "GaN", "host": "Ta", "guest": "Ga", "share": 0.3, "nitrogen": 0}, "what": "one cell of amorphous Ta₀.₇Ga₀.₃O₂.₂", "formula": "Ga9Ta21O66", "method": "Quenched from the melt with the learned potential PET-MAD, which also gave the vibrations, and relaxed with its cell in r²SCAN (our DFT code). The gap with vibrations is from one snapshot, so its difference from the gap at rest is noisy. A gap is at Γ. It passes over one filled level for every 20 anions, and up to as many empty ones that are spread over fewer than ten atoms. The optical permittivity is from r²SCAN in VASP.", "check_against_measurements": {"summary": "Barriers for holes were compared with 18 photoemission values from three groups, mostly of simple oxides on GaN. A change of insulator within one group's values was 0.63 eV off, against 1.03 eV for predicting no change, but among the metal oxides alone it was hardly better than predicting no change. Barriers for electrons failed the same check (1.6 eV off, no better than no change), and oxynitrides, the interface's own dipole and the other properties are unchecked.", "properties": {"barrier for holes": {"bar": "missed, with an error in a change of 0.63 eV, where 0.5 was allowed and predicting no change gives 1.03", "least_change_taken_as_resolved": "0.65 eV"}}, "failed": {"barrier for electrons": "an error in a change of 1.63 eV, against a bar of 0.50 and 1.60 for predicting no change"}}, "known_limit": "Against 12 measured cases on GaN and SiC, ten of this method's conduction edges were within about 0.8 eV, as often high as low. MgO's was about 3 eV too low, and that of an oxide of Al and Ti 1.5 eV too high. So a change in the barrier for electrons between insulators was no better than predicting none.", "caveats": ["By our own rule, a cell is partly crystallised if its cations' strongest Bragg peak is over half a perfect crystal's. Glassy ones have 0.15 to 0.4 of it, and some lie between.", "The hybrid's gaps of these glasses can miss those of real films by about 2 eV either way. Silica's is 9.9 eV against a measured 8.9 (Afanas'ev and Stesmans, 2000), and MgO's barriers on GaN are 2.3 eV for holes and 0.1 for electrons, against a measured 1.2 and 2.8 (Supardan and colleagues, 2019)."], "quench_ps": 14.1, "partly_crystallised": false, "density_g_cm3": 6.311, "optical_permittivity_zz": 3.572, "gap_ev": {"r2scan": 3.912, "hse06": 4.987, "dielectric_dependent_pbe0": 6.033, "dielectric_dependent_pbe0_with_vibrations": 5.903}, "cations": {"Ga": {"anions_around": 4.333, "median_bond_angstrom": 1.878}, "Ta": {"anions_around": 5.476, "median_bond_angstrom": 1.95}}, "largest_force_left_ev_angstrom": 0.054, "structure_from_learned_potential": {"lattice_angstrom": [[11.357, 0.0, 0.0], [0.0, 11.357, 0.0], [0.0, 0.0, 11.357]], "sites_fractional": [["Ta", 0.1368, 0.3601, 0.8323], ["O", 0.9125, 0.1247, 0.1326], ["Ta", 0.3694, 0.7466, 0.1903], ["O", 0.444, 0.1947, 0.326], ["O", 0.9255, 0.7879, 0.5066], ["O", 0.9192, 0.645, 0.7773], ["Ta", 0.5701, 0.3794, 0.6851], ["Ga", 0.5659, 0.2873, 0.3773], ["Ta", 0.0896, 0.3244, 0.3623], ["Ta", 0.8616, 0.4932, 0.709], ["Ta", 0.9276, 0.5271, 0.2068], ["Ta", 0.3733, 0.6788, 0.4575], ["Ta", 0.8595, 0.9356, 0.4666], ["O", 0.5004, 0.3296, 0.5281], ["O", 0.8282, 0.9212, 0.9778], ["O", 0.6851, 0.7993, 0.7267], ["O", 0.7566, 0.3832, 0.6154], ["O", 0.5762, 0.4771, 0.0324], ["Ga", 0.049, 0.036, 0.6466], ["O", 0.5831, 0.1044, 0.0234], ["O", 0.7675, 0.4835, 0.85], ["O", 0.6984, 0.0275, 0.8119], ["O", 0.8, 0.2322, 0.9541], ["O", 0.5493, 0.8781, 0.9347], ["O", 0.5255, 0.7227, 0.5323], ["O", 0.0468, 0.5671, 0.1062], ["Ta", 0.9119, 0.2752, 0.0585], ["O", 0.574, 0.5401, 0.7132], ["O", 0.8887, 0.9673, 0.3108], ["Ta", 0.7203, 0.5481, 0.9966], ["O", 0.1515, 0.0061, 0.5162], ["O", 0.2967, 0.775, 0.3391], ["O", 0.3291, 0.1476, 0.6177], ["O", 0.5596, 0.4138, 0.2746], ["O", 0.7119, 0.2382, 0.4005], ["Ta", 0.8834, 0.9595, 0.1324], ["O", 0.5355, 0.8079, 0.3194], ["O", 0.5418, 0.6677, 0.1443], ["O", 0.1431, 0.6521, 0.6649], ["O", 0.405, 0.0909, 0.8678], ["Ta", 0.3293, 0.3011, 0.5855], ["O", 0.1771, 0.4991, 0.902], ["O", 0.8412, 0.477, 0.3715], ["O", 0.4158, 0.5952, 0.3066], ["Ga", 0.1515, 0.8842, 0.0214], ["O", 0.7122, 0.7001, 0.9477], ["O", 0.0379, 0.3042, 0.9655], ["Ga", 0.8163, 0.3367, 0.4622], ["O", 0.6168, 0.2772, 0.7982], ["O", 0.3603, 0.3664, 0.1496], ["Ta", 0.2962, 0.9638, 0.5767], ["O", 0.9865, 0.3602, 0.2208], ["O", 0.8359, 0.4322, 0.0769], ["O", 0.445, 0.9838, 0.5016], ["O", 0.3047, 0.7968, 0.558], ["O", 0.02, 0.8892, 0.7201], ["O", 0.121, 0.7434, 0.9195], ["Ta", 0.6986, 0.8754, 0.8721], ["O", 0.9785, 0.3939, 0.7591], ["O", 0.7785, 0.6164, 0.1573], ["O", 0.97, 0.2773, 0.4604], ["O", 0.9118, 0.0521, 0.5649], ["Ta", 0.876, 0.631, 0.4549], ["O", 0.2207, 0.7641, 0.115], ["Ta", 0.6659, 0.7412, 0.2348], ["Ta", 0.4501, 0.0026, 0.0012], ["O", 0.1078, 0.0322, 0.9586], ["O", 0.1107, 0.1444, 0.7446], ["Ga", 0.6658, 0.1599, 0.8976], ["O", 0.7368, 0.6997, 0.3773], ["O", 0.9701, 0.5339, 0.5682], ["Ga", 0.632, 0.6746, 0.6472], ["O", 0.1884, 0.3849, 0.6589], ["Ga", 0.1432, 0.5207, 0.5645], ["Ga", 0.5541, 0.8798, 0.4636], ["O", 0.7689, 0.6096, 0.5915], ["O", 0.3059, 0.5482, 0.524], ["Ta", 0.23, 0.0777, 0.8569], ["O", 0.348, 0.1073, 0.1058], ["O", 0.9618, 0.6544, 0.3107], ["O", 0.3366, 0.5911, 0.0913], ["O", 0.1661, 0.2141, 0.2505], ["O", 0.4266, 0.8877, 0.1358], ["O", 0.2947, 0.9321, 0.9543], ["Ta", 0.3275, 0.2191, 0.2152], ["O", 0.1124, 0.4806, 0.4], ["O", 0.4101, 0.3676, 0.7225], ["O", 0.7005, 0.9296, 0.4885], ["Ta", 0.0534, 0.7383, 0.7664], ["Ta", 0.469, 0.4968, 0.1673], ["Ga", 0.1817, 0.6165, 0.0254], ["O", 0.246, 0.251, 0.8839], ["O", 0.7347, 0.873, 0.176], ["O", 0.0195, 0.8803, 0.1231], ["O", 0.2561, 0.9573, 0.7344], ["O", 0.2438, 0.3003, 0.4418]]}, "structure_after_r2scan": {"lattice_angstrom": [[11.461, -0.131, 0.016], [-0.131, 11.091, -0.1], [0.016, -0.1, 11.353]], "sites_fractional": [["Ta", 0.1362, 0.3497, 0.8214], ["O", 0.9094, 0.1265, 0.1307], ["Ta", 0.3691, 0.7394, 0.1901], ["O", 0.4458, 0.1819, 0.3329], ["O", 0.921, 0.7938, 0.5088], ["O", 0.9218, 0.6464, 0.7765], ["Ta", 0.5694, 0.3788, 0.6809], ["Ga", 0.5701, 0.2794, 0.3719], ["Ta", 0.0844, 0.3209, 0.3503], ["Ta", 0.8615, 0.4895, 0.7094], ["Ta", 0.9261, 0.5319, 0.2051], ["Ta", 0.3772, 0.6761, 0.4565], ["Ta", 0.8633, 0.9456, 0.4704], ["O", 0.5057, 0.3408, 0.5176], ["O", 0.8218, 0.92, 0.9876], ["O", 0.6857, 0.8045, 0.7288], ["O", 0.7556, 0.378, 0.6118], ["O", 0.573, 0.4679, 0.0278], ["Ga", 0.0526, 0.0436, 0.6521], ["O", 0.5809, 0.1142, 0.0334], ["O", 0.7724, 0.4794, 0.8522], ["O", 0.6947, 0.0308, 0.8181], ["O", 0.7969, 0.2325, 0.9482], ["O", 0.547, 0.8802, 0.9431], ["O", 0.5257, 0.7219, 0.5385], ["O", 0.046, 0.5715, 0.1052], ["Ta", 0.9108, 0.275, 0.05], ["O", 0.5799, 0.5399, 0.7214], ["O", 0.9026, 0.9774, 0.3169], ["Ta", 0.7168, 0.5449, 0.9975], ["O", 0.1495, 0.0059, 0.5206], ["O", 0.2934, 0.7618, 0.3372], ["O", 0.3221, 0.1618, 0.5948], ["O", 0.5639, 0.4037, 0.2649], ["O", 0.7136, 0.2284, 0.3961], ["Ta", 0.8856, 0.9578, 0.1399], ["O", 0.5296, 0.8029, 0.3288], ["O", 0.5406, 0.6634, 0.1451], ["O", 0.1442, 0.6566, 0.658], ["O", 0.4107, 0.0984, 0.8787], ["Ta", 0.3298, 0.3193, 0.5652], ["O", 0.171, 0.4973, 0.8922], ["O", 0.8434, 0.473, 0.3673], ["O", 0.4185, 0.586, 0.3056], ["Ga", 0.1541, 0.8841, 0.0237], ["O", 0.7051, 0.6975, 0.9461], ["O", 0.0353, 0.2993, 0.9544], ["Ga", 0.8182, 0.3307, 0.4599], ["O", 0.6081, 0.278, 0.7972], ["O", 0.3515, 0.3588, 0.1643], ["Ta", 0.2979, 0.9707, 0.5749], ["O", 0.9886, 0.3619, 0.2136], ["O", 0.836, 0.4324, 0.0763], ["O", 0.452, 0.9905, 0.5122], ["O", 0.308, 0.7998, 0.5516], ["O", 0.0275, 0.8959, 0.7275], ["O", 0.1244, 0.7425, 0.9175], ["Ta", 0.6943, 0.8771, 0.8785], ["O", 0.9777, 0.3887, 0.7499], ["O", 0.7756, 0.6179, 0.1563], ["O", 0.97, 0.2724, 0.4534], ["O", 0.9136, 0.0611, 0.5781], ["Ta", 0.8726, 0.6311, 0.4568], ["O", 0.2235, 0.7611, 0.1128], ["Ta", 0.6616, 0.7373, 0.2437], ["Ta", 0.4497, 0.0063, 0.0147], ["O", 0.1151, 0.0345, 0.9598], ["O", 0.1192, 0.1571, 0.7499], ["Ga", 0.6557, 0.1658, 0.9008], ["O", 0.7275, 0.6862, 0.383], ["O", 0.9668, 0.534, 0.565], ["Ga", 0.6339, 0.675, 0.6494], ["O", 0.1854, 0.3831, 0.6448], ["Ga", 0.1387, 0.5227, 0.5573], ["Ga", 0.5565, 0.8831, 0.4715], ["O", 0.7691, 0.6095, 0.5943], ["O", 0.3091, 0.5405, 0.5217], ["Ta", 0.2401, 0.084, 0.864], ["O", 0.3446, 0.1059, 0.1195], ["O", 0.9521, 0.665, 0.3098], ["O", 0.3355, 0.5824, 0.0891], ["O", 0.1519, 0.1935, 0.2532], ["O", 0.4288, 0.8866, 0.1437], ["O", 0.2984, 0.9334, 0.9567], ["Ta", 0.3184, 0.2134, 0.2382], ["O", 0.1105, 0.4821, 0.3956], ["O", 0.408, 0.3719, 0.7095], ["O", 0.7047, 0.9331, 0.4834], ["Ta", 0.0572, 0.74, 0.7656], ["Ta", 0.4684, 0.4866, 0.1651], ["Ga", 0.1829, 0.6113, 0.0208], ["O", 0.2518, 0.26, 0.8919], ["O", 0.7377, 0.8727, 0.1945], ["O", 0.0199, 0.8795, 0.1206], ["O", 0.2658, 0.9681, 0.7332], ["O", 0.2555, 0.3085, 0.4099]]}, "run_times": ["r²SCAN and HSE06 on the channel's crystal in our DFT code (4 atoms): 11 s on 16 vCPUs (Intel Xeon).", "melt, quench and vibrations of the glass with PET-MAD, 6 runs (96 atoms): 1,334 to 1,470 s each on 4 vCPUs (AMD EPYC).", "r²SCAN relaxation of the glass in our DFT code, 6 runs (96 atoms): 262 to 1,346 s each on 16 vCPUs (Intel Xeon).", "levels of the glass in our DFT code, once with HSE06 and twice with dielectric-dependent PBE0, 6 runs (96 atoms): 199 to 404 s each on 16 vCPUs (AMD EPYC).", "melt and quench of the insulator on the channel with PET-MAD, 10 runs (286 atoms): 1,028 to 1,871 s each on 16 vCPUs (AMD EPYC, Intel Xeon).", "r²SCAN relaxation of the stack in our DFT code, 10 runs (376 atoms): 336 to 898 s each on 16 vCPUs (AMD EPYC, Intel Xeon)."]}